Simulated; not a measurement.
{"formula": "Sc2IrZn", "space_group": "P4/mmm", "property": "plasma frequency and Fermi velocity", "method": {"name": "r²SCAN", "program": "The DFT code and BoltzTraP2 26.3.1", "known_error": "In our tests on 28 metals, its plasma frequencies missed the measured ones by 13% in the median and were mostly too high, most of all in the magnets Fe and FeSn, at 1.7 and 2.6 times the measured."}, "notes": ["BoltzTraP2 interpolated the bands from 675 irreducible k-points. The sums over the Fermi surface are at 300 K, without spin–orbit coupling. The plasma frequency is Drude's, unscreened. All electrons are taken to have one mean free path λ, which isn't calculated. Correlations that make electrons heavier are left out."], "caution": "The crystal's structure or ground state is in some doubt; see the notes after the results.", "values": {"plasma_frequency_eV": 4.49, "rms_fermi_velocity_1e5_m_per_s": 5.01, "resistivity_times_mean_free_path_1e-16_ohm_m2": 12.8, "lowest_plasma_frequency_eV": 4.1, "highest_plasma_frequency_eV": 4.68, "resistivity_times_mean_free_path_along_best_axis_1e-16_ohm_m2": 11.7, "resistivity_times_mean_free_path_along_worst_axis_1e-16_ohm_m2": 15.8}, "structure": {"cell": {"a": 4.639, "c": 3.215}, "sites": [["Sc", "2e", 0, 0.5, 0.5], ["Ir", "1a", 0, 0, 0], ["Zn", "1c", 0.5, 0.5, 0]], "relaxed_in": "r²SCAN", "starting_structure": "a calculated one from the Open Quantum Materials Database"}, "ground_state": {"method": "r²SCAN", "program": "dft", "energy_above_hull_meV_per_atom": 19, "magnetic_order": "none"}, "notes_on_the_results": {"notes": ["The plasma frequency is 4.68 eV in the ab plane and 4.10 along c, with a root mean square of 4.49. On their own k-mesh, these sums have 0.53 states per eV and atom at the Fermi level.", "The resistivity times λ is 11.7 × 10⁻¹⁶ Ω m² in the ab plane and 15.8 along c, with a harmonic mean of 12.8.", "The remaining notes are on the crystal's structure and ground state.", "Another structure of this formula, one from the Materials Project in space group Fm-3m, lies 13 meV per atom below the crystal."]}, "run_times": {"this_property": ["r²SCAN single point with band energies, 5 runs (4 atoms, 600 k-points): from 5 s (bands at 110 k-points) to 14 s (bands at 320 k-points) on 4 vCPUs, summing to 54 s.", "BoltzTraP2, band interpolation and Boltzmann transport, 3 runs (4 atoms, 4 bands): from 6 s (110 irreducible k-points) to 11 s (675 irreducible k-points) on 4 vCPUs (AMD EPYC), summing to 24 s.", "Together these used 5.2 vCPU-minutes."]}}